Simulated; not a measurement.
{"formula": "TlNpVO6", "space_group": "C2", "property": "effective masses", "method": {"name": "r²SCAN without spin–orbit coupling or phonons, as the bare bands' conductivity masses, averaged over each edge's carriers at 300 K", "program": "The DFT code and BoltzTraP2 26.3.1"}, "notes": ["A carrier's mass is the harmonic mean over directions.", "The distance to the next band is the least at one k-point, among the states within 0.1 eV of the edge.", "A density-of-states mass is that of one band with both spins which would hold as many carriers.", "The moments are held in their order, which a real crystal may have lost at 300 K. Another order, even of nearly the same energy, can halve or double a heavy mass.", "Values are capped at 50 mₑ. A heavier mass is only rough, and the interpolation's noise can make it far too light.", "In reality an actinide's 5f bands are much changed by spin–orbit coupling and by correlation, which are left out, so the figures for any edge that is made of them are only a rough guide.", "Coordinates of k are in the reciprocal axes of the conventional cell.", "The remaining notes are on the crystal's structure and ground state.", "A partly filled 5f shell has several states in r²SCAN, and a calculation can end in one that is up to 0.1 eV per atom above the lowest, with another gap and another ranking of the magnetic orders.", "The ground state's moments on neptunium are the spins alone, without the orbital moments that spin–orbit coupling brings. The real moments on neptunium, and their order, may be quite different, or they may vanish.", "r²SCAN puts the filled 5f levels of neptunium too high and the empty ones too low, so the real gap may be much wider than r²SCAN's, as it was by 1.5 to 2 eV in our tests of three dioxides.", "With spin–orbit coupling a gap in r²SCAN is usually too narrow, so it needn't be nearer the real one than the gap without.", "r²SCAN can choose the wrong magnetic order, or give one to a crystal that really has none."], "caution": "Some of these results are doubtful; see the notes after them.", "structure": {"cell": {"a": 4.992, "b": 11.118, "c": 5.958, "beta": 96.05}, "sites": [["Tl", "2a", 0, 0, 0], ["Np", "2b", 0, 0.7067, 0.5], ["V", "2b", 0, 0.4271, 0.5], ["O", "4c", 0.1428, 0.5296, 0.3374], ["O", "4c", 0.254, 0.7073, 0.7329], ["O", "4c", 0.2437, 0.8473, 0.3473]], "relaxed_in": "r²SCAN", "starting_structure": "a calculated one from the Alexandria database"}, "values": {"electron_mass_mₑ": 6.1, "electron_masses_by_direction_mₑ": {"along a": 3.8, "along b": 4.4, "normal to the ab plane": "over 50"}, "electron_density_of_states_mass_mₑ": 5.2, "effective_density_of_conduction_states_at_300_K_per_cm3": 3e+20, "conduction_bottom_at": "zone-boundary point k = (0, 0, 0.5)", "distance_to_the_next_conduction_band_of_its_spin_eV": 0.22, "distance_to_the_conduction_bottom_of_the_other_spin_eV": 0.42, "hole_mass_mₑ": "over 50", "hole_masses_by_direction_mₑ": {"at 2° from a": "over 50", "along b": "over 50", "at 2° from the normal to the ab plane": "over 50"}, "hole_density_of_states_mass_mₑ": 26, "effective_density_of_valence_states_at_300_K_per_cm3": 3.3e+21, "valence_top_at": "zone-boundary point k = (0, 1, 0)", "distance_to_the_next_valence_band_of_its_spin_eV": 0.72, "distance_to_the_valence_top_of_the_other_spin_eV": 0.6}, "ground_state": {"method": "r²SCAN", "program": "dft", "energy_above_hull_meV_per_atom": 15, "magnetic_order": "ferromagnetic", "kind_of_order_is_decided_in_this_method": false}, "notes_on_the_results": {"notes": ["Electrons, whose edge lies at the zone-boundary point k = (0, 0, 0.5): 3.77 mₑ along a, 4.41 along b and 420 normal to the ab plane, with a harmonic mean of 6.07. Their density-of-states mass, that of one band with both spins which would hold as many carriers as all their valleys do, is 5.20 mₑ. At the edge's own wavevector, the next band of its spin lies 0.37 eV higher. Among the states within 0.1 eV of the edge, that vertical distance falls to about 0.22 eV. The other spin's edge lies about 0.42 eV higher.", "Holes, whose edge lies at the zone-boundary point k = (0, 1, 0): 210 mₑ at 2° from a, 500 along b and 2800 at 2° from the normal to the ab plane, with a harmonic mean of 420. Their density-of-states mass, that of one band with both spins which would hold as many carriers as all their valleys do, is 25.8 mₑ. At the edge's own wavevector, the next band of its spin lies 1.27 eV lower. Among the states within 0.1 eV of the edge, that vertical distance falls to about 0.72 eV. The other spin's edge lies about 0.60 eV lower.", "HSE06 puts the valence top at zone-boundary point k = (0, 0, 0.5), so the holes' masses may differ from these.", "The gap of these bands, 1.22 eV, is well under HSE06's, 3.21, so their edges may be other states than the real ones, or have other shapes.", "The remaining notes are on the crystal's structure and ground state.", "The magnetic order is undecided, since the lowest states are too close to rank with confidence.", "The gap depends on the order: in r²SCAN and on the same k-points, another state, with opposed spins and no net moment, has a gap that is 0.10 eV wider."], "on_the_method": {"known_error": "We have no test on magnets or on bands as narrow as its electrons' and holes', whose masses depend strongly on the functional, and whose real carriers often hop as small polarons."}}, "run_times": {"this_property": ["r²SCAN single point with band energies, 4 runs (9 atoms, 240 k-points, spin-polarised): from 33 s to 83 s (both of those: bands at 320 k-points) on 16 vCPUs, summing to 3.8 min.", "BoltzTraP2, band interpolation and Boltzmann transport (9 atoms, 4 bands, 259 irreducible k-points): 6 s on 4 vCPUs (AMD EPYC).", "Together these used 61 vCPU-minutes."]}}